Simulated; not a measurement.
{"formula": "Y2Pt4ZnSi3", "space_group": "P-4m2", "property": "orbital make-up of the electronic states", "method": {"name": "r²SCAN, with Löwdin's projections of the states", "program": "our DFT code", "known_error": "In our tests on 61 crystals, our DFT code and VASP agreed within 0.05 eV on a centre and 1 point on a share nine times in ten, but another choice of orbitals often changes a share by 10 to 60% of itself, and typically moves a centre by 0.1 eV, or by 0.3 for an early metal's d and 0.7 for a metal's p."}, "notes": ["Our DFT code projects the states on free atoms' orbitals, made orthogonal by Löwdin's method, and our own script averages over energy, so counts and shares are approximate.", "A shell's centre is the mean energy of the middle 80% of its filled states, over all its element's atoms, and its marks are the means around their 10% and 90% points. Its count includes its share of the bonds, so a formally empty shell has one too.", "In our tests against measurement (in arXiv:1505.05245 and arXiv:2007.11150), r²SCAN put the d states of Zn and Cd 1.6 to 3.2 eV too high.", "Energies are from the Fermi level, and states are counted down to −12 eV, or −17 for Y 4d, Zn 3d and Si 3p. A shell may have gaps between its marks, so its centre is a mean and needn't be a level. Weight in a distant band can pull a mark far out, and the centre too.", "Densities of states are of both spins, and are converged to about 5%, except beside narrow peaks and in dips. Those at the Fermi level are averaged over about 0.1 eV, so beside a steep edge they take in its tail.", "The rest of the states lies in shells that aren't named, such as most elements' outer s, or in no orbital, as between the atoms. Most metals' empty p shells aren't projected on, so their neighbours' counts and shares take in part of that weight.", "The d shell of Y is wide enough to take in part of the neighbours' states, so its weight in the filled states and at the Fermi level can be too high.", "These states are calculated without spin–orbit coupling, which would split Pt 5d."], "structure": {"cell": {"a": 4.162, "c": 10.019}, "sites": [["Y", "2g", 0, 0.5, 0.2534], ["Pt", "1a", 0, 0, 0], ["Pt", "1b", 0.5, 0.5, 0], ["Pt", "2g", 0, 0.5, 0.6363], ["Zn", "1c", 0.5, 0.5, 0.5], ["Si", "1d", 0, 0, 0.5], ["Si", "2g", 0, 0.5, 0.8688]], "relaxed_in": "r²SCAN", "starting_structure": "a calculated one from the Alexandria database"}, "values": {"filled_shells": {"Y 4d": {"electrons_per_atom": 2.1, "centre_eV": -2.89, "lower_mark_eV": -7.8, "upper_mark_eV": -0.3}, "Pt 5d": {"electrons_per_atom": 9.0, "centre_eV": -4.29, "lower_mark_eV": -6.4, "upper_mark_eV": -2.3}, "Zn 3d": {"electrons_per_atom": 9.9, "centre_eV": -7.57, "lower_mark_eV": -7.8, "upper_mark_eV": -6.3}, "Si 3p": {"electrons_per_atom": 3.0, "centre_eV": -4.2, "lower_mark_eV": -7.0, "upper_mark_eV": -0.7}}, "states_at_the_fermi_level_per_eV_per_atom": 0.44, "mean_states_per_eV_per_atom_in_ranges_from_the_fermi_level": {"−1.5 to 0 eV": 0.45, "−0.3 to 0 eV": 0.51, "0 to 0.3 eV": 0.45, "0 to 1.5 eV": 0.36}, "shares_at_the_fermi_level_percent": {"Pt 5d": 31, "Y 4d": 29, "Si 3p": 22, "the rest": 18}, "states_at_the_fermi_level_per_eV_per_atom_of_its_element": {"Y 4d": 0.65, "Pt 5d": 0.34, "Zn 3d": 0.014, "Si 3p": 0.33}}, "ground_state": {"method": "r²SCAN", "program": "our DFT code", "energy_above_hull_meV_per_atom": 0, "magnetic_order": "none"}, "notes_on_the_results": {"notes": ["Within 1.5 eV of the Fermi level the density of states, per eV and atom and averaged over about 0.1 eV, is highest (0.61) at −0.65 eV. It stays above half of that from −1.88 to +0.83 eV, which reaches beyond those 1.5 eV. Within 1.5 eV of the Fermi level it is lowest (0.27) at +1.25 eV."]}, "run_times": {"this_property": ["Our DFT code, r²SCAN single point with density of states (10 atoms, 324 k-points, 1,792-point k-mesh for the density of states): 25 s on 16 vCPUs (AMD EPYC)."]}}